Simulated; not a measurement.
{"formula": "CeRh3B", "space_group": "Pm-3m", "property": "optical response and colour of a metal", "method": {"name": "r²SCAN", "program": "dft", "known_error": "In our tests on 21 metals, its reflectance near 633 nm missed the measured one by 4 percentage points in the median, but by 19 to 28 in copper, TiN and AuAl₂, and in an earlier test by 38 in VN."}, "notes": ["The spectrum is that of independent particles, without local fields or spin–orbit coupling. The free electrons' damping isn't calculated, but taken as 0.1 eV. The transitions between bands are smeared by 0.1 eV, and their lifetimes, which would smooth peaks and dips, are left out.", "A reflectance is a flat surface's at normal incidence, and the colour is that of its mirror reflection in daylight. They and ε are means over polarisations. The film is free-standing and has that mean ε, and the sunlight is AM1.5G. The sphere is far smaller than the wavelength, and a value for a range is a mean over photon energy. The dip is the lowest clear local minimum from 390 to 750 nm, and its place is only rough.", "These are the figures of the magnetic order that is given, and can change much with that order. The plasma energy and colour can be far off if the moments are false. Correlation, which makes the electrons of a narrow f band heavier, is left out, so the real plasma energies are probably lower. r²SCAN misplaces the f levels of Ce, so the transitions from or to them are unreliable.", "The lowest plasmon is taken as the first energy at which ε₁ rises through zero with an ε₂ under 2, or under 5 if that zero is sharp. The strongest peak of energy loss can lie far higher.", "The remaining notes are on the crystal's structure and ground state.", "r²SCAN leaves the 4f electron of trivalent Ce at the Fermi level, which can make an insulator a metal. A partly filled 4f shell has several states in r²SCAN, and a calculation can end in one that is up to 0.1 eV per atom above the lowest."], "caution": "The crystal's structure or ground state is in some doubt; see the notes after the results.", "structure": {"cell": {"a": 4.208}, "sites": [["Ce", "1a", 0, 0, 0], ["Rh", "3c", 0, 0.5, 0.5], ["B", "1b", 0.5, 0.5, 0.5]], "relaxed_in": "r²SCAN", "starting_structure": "a measured one from the Crystallography Open Database"}, "values": {"unscreened_plasma_energy_of_free_electrons_eV": 2.14, "lowest_plasmon_eV": 7.7, "interband_onset_eV": null, "reflectance_percent": {"450 nm": 60, "550 nm": 52, "633 nm": 56, "650 nm": 55}, "permittivity_at_633_nm": {"ε1": 18, "ε2": 31}, "dip_in_reflectance": {"wavelength_nm": 530, "reflectance_percent": 51}, "interband_ε2": {"0.5 eV": 29, "0.75 eV": 28, "1 eV": 18, "1.25 eV": 18, "1.5 eV": 21, "2 eV": 32, "3 eV": 25, "5 eV": 12}, "colour_CIELAB": {"L*": 78, "a*": 6, "b*": -5, "C*": 8}, "sunlight_absorbed_by_an_opaque_piece_percent": 47, "daylight_through_a_10_nm_film_percent": 16, "absorption_of_a_small_sphere_in_water_um2_per_um3": {"400 to 700 nm": 7.7, "700 to 1350 nm": 2.8}, "mean_interband_ε2_from_800_to_2500_nm": 22}, "ground_state": {"method": "r²SCAN", "program": "dft", "energy_above_hull_meV_per_atom": 0, "magnetic_order": "ferromagnetic", "kind_of_order_is_decided_in_this_method": false}, "notes_on_the_results": {"notes": ["The mean ε₁ first rises through zero at 0.35 eV, but with an ε₂ of 43 that is too damped to count as a plasmon. The lowest zero that is sharp, or has little loss, is the plasmon at 7.70 eV.", "Up to 8 eV, the mean ε₂ of the transitions between bands has local peaks of 32 at 2.0 eV, 36 at 2.8 eV and 15 at 4.8 eV. It is already over 1 at 0.3 eV, the lowest energy that is looked at, so no onset is given. A clear window, in which it stays under 1 just above the plasmon, is looked for only where the plasmon lies under 5 eV.", "Between 0.5 and 5 eV, a small sphere of it in water absorbs with its most prominent peak at 4.14 eV, where its cross-section for each volume is 44 μm² per μm³ and ε is −0.96 + 9.5i. The sphere's plasmon needs ε₁ near −3.5 and a small ε₂.", "The remaining notes are on the crystal's structure and ground state.", "The magnetic order is undecided, since the lowest states are too close to rank with confidence. DFT often gives a metal weak moments that the real one lacks, so this one's may not be real."]}, "run_times": {"this_property": ["r²SCAN single point with independent-particle optics (5 atoms, 1,372 k-points, 51 empty bands, spin-polarised): 3.8 min on 4 vCPUs (AMD EPYC)."]}}